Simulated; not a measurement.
{"formula": "NaAgGa2S4", "space_group": "I-4", "property": "orbital make-up of the electronic states", "method": {"name": "r²SCAN, with Löwdin's projections of the states", "program": "our DFT code", "known_error": "In our tests on 61 crystals, our DFT code and VASP agreed within 0.05 eV on a centre and 1 point on a share nine times in ten, but another choice of orbitals often changes a share by 10 to 60% of itself, and typically moves a centre by 0.1 eV, or by 0.3 for an early metal's d and 0.7 for a metal's p."}, "notes": ["Our DFT code projects the states on free atoms' orbitals, made orthogonal by Löwdin's method, and our own script averages over energy, so counts and shares are approximate.", "A shell's centre is the mean energy of the middle 80% of its filled states, over all its element's atoms, and its marks are the means around their 10% and 90% points. Its count includes its share of the bonds, so a formally empty shell has one too.", "Energies are from the valence-band top, and states are counted down to −12 eV, or −17 for Ga 4s, Ga 4p and S 3p. A shell may have gaps between its marks, so its centre is a mean and needn't be a level. Weight in a distant band can pull a mark far out, and the centre too.", "The shares of the highest filled and the lowest empty state are means over any states that are degenerate with them. Those within 0.3 eV can differ, since a flatter band nearby can outweigh that state.", "The remaining notes are on the crystal's structure and ground state.", "r²SCAN puts Cu's and Ag's filled d levels too high, so such a compound's gap is typically 0.6 to 1.1 eV too narrow, and can close."], "caution": "Some of these results are doubtful; see the notes after them.", "values": {"filled_shells": {"Ag 4d": {"electrons_per_atom": 9.9, "centre_eV": -2.53, "lower_mark_eV": -3.7, "upper_mark_eV": -0.8}, "Ga 4s": {"electrons_per_atom": 0.9, "centre_eV": -7.67, "lower_mark_eV": -13.2, "upper_mark_eV": -4.3}, "Ga 4p": {"electrons_per_atom": 1.7, "centre_eV": null, "lower_mark_eV": null, "upper_mark_eV": -1.8}, "S 3p": {"electrons_per_atom": 4.8, "centre_eV": -2.39, "lower_mark_eV": -5.2, "upper_mark_eV": -0.6}}, "shares_within_0.3_eV_of_the_valence_band_top_percent": {"S 3p": 67, "Ag 4d": 27, "Ga 4p": 2, "the rest": 4}, "shares_within_0.3_eV_of_the_conduction_band_bottom_percent": {"Ga 4s": 23, "S 3p": 13, "Ag 4d": 1, "the rest": 62}, "shares_of_the_highest_filled_state_percent": {"S 3p": 68, "Ag 4d": 28, "Ga 4p": 1, "the rest": 3}, "shares_of_the_lowest_empty_state_percent": {"Ga 4s": 23, "S 3p": 8, "Ag 4d": 1, "the rest": 68}}, "structure": {"cell": {"a": 5.988, "c": 9.918}, "sites": [["Na", "2a", 0, 0, 0], ["Ag", "2c", 0, 0.5, 0.25], ["Ga", "2b", 0, 0, 0.5], ["Ga", "2d", 0, 0.5, 0.75], ["S", "8g", 0.1998, 0.2426, 0.629]], "relaxed_in": "r²SCAN", "starting_structure": "a calculated one from the Open Quantum Materials Database"}, "ground_state": {"method": "r²SCAN", "program": "our DFT code", "energy_above_hull_meV_per_atom": 11, "magnetic_order": "none"}, "notes_on_the_results": {"notes": ["Part of Ga 4p lies far down, among the s bands, which pull its lower mark down to −12.5 eV, and can pull its centre too, which comes out at −5.99 eV, so neither is given as a value.", "The rest of the states lies in shells that aren't named, such as most elements' outer s, or in no orbital, as between the atoms. At the conduction-band bottom it is so large that the named shells are a poor description. Most metals' empty p shells aren't projected on, so their neighbours' counts and shares take in part of that weight."]}, "run_times": {"this_property": ["Our DFT code, r²SCAN single point with density of states (8 atoms, 5×5×5 k-mesh, 11×11×11 k-mesh for the density of states): 13 s on 16 vCPUs (AMD EPYC)."]}}